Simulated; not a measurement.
{"formula": "Sb8Se3S9", "space_group": "P-1", "property": "relaxed structure and formation energy", "method": {"name": "r²SCAN+rVV10", "program": "dft", "known_error": "On crystals of molecules or chains in our tests, it missed measured formation enthalpies by 0.07 eV per atom and volumes by 3% on average. Its competing phases and elements may have used one too. Put on one zero, their energies agreed within 0.13 meV per atom in nine of ten, but about one magnetic run in fifty ended in another state."}, "notes": ["A learned potential took the relaxation's first steps, and DFT finished it. No distortion of lower symmetry was looked for, except any that an order of spins or orbitals brings, so the crystal may be unstable against one.", "The values with spin–orbit coupling rest on a further run, with no atom moved. All the others leave it out.", "The hull is built from a list of measured and predicted phases of these elements, in the same method. Most of those were relaxed by a learned potential and then loosely by DFT, which in a few left the potential's cell as it was.", "A label such as Sb1 counts that element's sites, in the structure's order.", "The formation energy is relative to rhombohedral Sb, trigonal Se and orthorhombic S₈.", "Our list of phases has no other structure of this formula, so none was compared.", "The gap in r²SCAN+rVV10 is typically 20 to 30% too narrow, by our tests."], "values": {"formation_energy_eV_per_atom": -0.308, "energy_above_hull_meV_per_atom": 4, "cohesive_energy_eV_per_atom": 3.22, "band_gap_eV": 1.31, "gap_is_direct": false, "least_direct_gap_eV": 1.43, "density_g_per_cm3": 4.91, "volume_Å3_per_atom": 25.37, "magnetic_order": "none", "formation_energy_with_spin_orbit_eV_per_atom": -0.298, "band_gap_with_spin_orbit_eV": 1.27, "least_direct_gap_with_spin_orbit_eV": 1.36, "dimensions_of_bonding": 1, "is_polar": false, "nearest_neighbours_Å": {"Sb–S": 2.46, "Sb–Se": 2.6}, "neighbours": {"Sb1 and Sb8": "4 S at 2.46 to 2.87 Å and 1 Se at 2.77 to 2.79 Å [more S from 3.41 Å]", "Sb2": "4 S (2 at 2.54 to 2.55 and 2 at 3.07 to 3.19 Å) and 2 Se at 2.66 and 3.18 Å [1 more Se at 3.69 Å]", "Sb3": "6 S (3 at 2.52 to 2.57 and 3 at 3.08 to 3.23 Å)", "Sb4": "3 Se (1 at 2.60, 1 at 2.76 and 1 at 2.97 Å) and 2 S at 2.65 and 2.91 Å [2 more S at 3.45 to 3.48 Å]", "Sb5": "3 S (1 at 2.46, 1 at 2.70 and 1 at 2.84 Å) and 2 Se at 2.82 and 2.92 Å", "Sb6": "5 S (2 at 2.53 to 2.55 and 3 at 3.09 to 3.21 Å) and 1 Se at 2.67 Å [SbS₂Se trigonal pyramid; 1 more S at 3.74 Å]", "Sb7": "5 S (3 at 2.53 to 2.56 and 2 at 3.13 to 3.14 Å) and 1 Se at 3.14 Å", "Se1 and Se3": "3 Sb at 2.66 to 2.82 Å", "Se2": "5 Sb (1 at 2.60 and 4 at 2.92 to 3.18 Å)", "S1 and S5": "3 Sb (2 at 2.53 to 2.56 and 1 at 3.14 to 3.23 Å, the nearest two 97 to 99° apart)", "S2, S6 and S7": "5 Sb (1 at 2.46 to 2.47 and 4 at 2.83 to 3.21 Å)", "S3 and S8": "3 Sb (2 at 2.54 to 2.57 and 1 at 3.07 to 3.09 Å, the nearest two 99 to 100° apart)", "S4 and S9": "3 Sb at 2.52 to 2.71 Å"}, "shortest_distances_of_other_pairs_Å": {"Sb–Sb": 3.79}, "lowest_mixture_of_other_formulas": [{"formula": "Sb2S3", "space_group": "Pnma", "share_of_atoms": 0.75, "formation_energy_eV_per_atom": -0.319, "structure_is_from": "the Materials Project"}, {"formula": "Sb2Se3", "space_group": "Pnma", "share_of_atoms": 0.25, "formation_energy_eV_per_atom": -0.289, "structure_is_from": "the Materials Project"}], "energy_above_that_mixture_meV_per_atom": 4}, "structure": {"cell": {"a": 7.746, "b": 11.295, "c": 12.222, "alpha": 90.31, "beta": 108.35, "gamma": 90}, "sites": [["Sb", "2i", 0.0511, 0.4671, 0.3536], ["Sb", "2i", 0.113, 0.3342, 0.9701], ["Sb", "2i", 0.1396, 0.8228, 0.5312], ["Sb", "2i", 0.2049, 0.96, 0.1508], ["Sb", "2i", 0.3083, 0.0334, 0.8532], ["Sb", "2i", 0.3606, 0.168, 0.473], ["Sb", "2i", 0.3928, 0.6721, 0.0293], ["Sb", "2i", 0.4448, 0.5336, 0.6462], ["Se", "2i", 0.0186, 0.1958, 0.7832], ["Se", "2i", 0.0961, 0.8691, 0.944], ["Se", "2i", 0.2711, 0.3048, 0.2863], ["S", "2i", 0.0633, 0.0613, 0.3783], ["S", "2i", 0.1461, 0.3757, 0.5458], ["S", "2i", 0.187, 0.5591, 0.1204], ["S", "2i", 0.2284, 0.6893, 0.7044], ["S", "2i", 0.3143, 0.4431, 0.8739], ["S", "2i", 0.3492, 0.6203, 0.4515], ["S", "2i", 0.3983, 0.1231, 0.0468], ["S", "2i", 0.4345, 0.9414, 0.6212], ["S", "2i", 0.4776, 0.8063, 0.2051]], "relaxed_in": "r²SCAN+rVV10", "before_relaxation": {"source": "an ordered model of a disordered alloy, made by putting other elements into a structure from the Materials Project or the Crystallography Open Database and relaxing it with the learned potential PET-OMat", "space_group": "P-1", "cell": {"a": 7.835, "b": 11.275, "c": 12.808, "alpha": 90.35, "beta": 107.7, "gamma": 90.01}, "sites": [["Sb", "2i", 0.0515, 0.4664, 0.3588], ["Sb", "2i", 0.1105, 0.335, 0.9657], ["Sb", "2i", 0.1407, 0.8261, 0.5324], ["Sb", "2i", 0.2027, 0.9631, 0.1441], ["Sb", "2i", 0.3119, 0.0323, 0.8585], ["Sb", "2i", 0.3586, 0.1682, 0.469], ["Sb", "2i", 0.3943, 0.6692, 0.0335], ["Sb", "2i", 0.4414, 0.5302, 0.6387], ["Se", "2i", 0.0211, 0.1921, 0.7879], ["Se", "2i", 0.0979, 0.8658, 0.9482], ["Se", "2i", 0.2729, 0.3077, 0.2912], ["S", "2i", 0.0631, 0.0583, 0.3786], ["S", "2i", 0.1456, 0.373, 0.5421], ["S", "2i", 0.1874, 0.5562, 0.1215], ["S", "2i", 0.2248, 0.687, 0.6965], ["S", "2i", 0.3138, 0.4464, 0.8736], ["S", "2i", 0.3523, 0.623, 0.4551], ["S", "2i", 0.3958, 0.1256, 0.0425], ["S", "2i", 0.4344, 0.9431, 0.6212], ["S", "2i", 0.475, 0.8098, 0.1994]]}}, "notes_on_the_results": {"notes": ["Through its 0 to 3 Se and 2 to 6 S, each Sb shares edges with 7 Sb, and corners with 2 Sb (Sb–S/Se–Sb 169 to 175°).", "The strongest bonds, judged by their lengths, form chains, and the shortest contact between those is Sb–S at 3.07 Å.", "No moments survive from a start with parallel spins.", "The band gap is indirect, from a point near k = (0.01, −0.16, 0.43) to the zone-boundary point k = (0, 0.5, 0). The least direct gap lies at a point near k = (0, 0.26, −0.23). Here k is in the reciprocal axes of the conventional cell."]}, "run_times": {"relaxation_and_ground_state": ["The learned potential PET-MAD, first guess at the structure, which DFT may not use (40 atoms): 13 s on 4 vCPUs (Intel Xeon).", "r²SCAN+rVV10 single point (40 atoms, 12 k-points, spin-polarised): 19 s on 16 vCPUs (AMD EPYC).", "r²SCAN+rVV10 single point (40 atoms, 6 k-points): 34 s on 4 vCPUs (Intel Xeon Platinum 8488C).", "r²SCAN+rVV10 relaxation (40 atoms, 12 k-points, 10 steps): 6 s on one H100 GPU.", "r²SCAN+rVV10 relaxation (40 atoms, 45 k-points, 2 steps): 37 s on 16 vCPUs (Intel Xeon).", "r²SCAN+rVV10 single point with band energies, 3 runs (40 atoms, 12 k-points): from 28 s (bands at 45 k-points) to 86 s (bands at 69 k-points) on 16 vCPUs, summing to 3.0 min.", "r²SCAN+rVV10 single point with band energies, 3 runs (40 atoms, 12 k-points): from 56 s (bands at 15 k-points) to 99 s (bands at 30 k-points) on 4 vCPUs (Intel Xeon 6975P-C), summing to 3.8 min.", "r²SCAN+rVV10+SOC single point with band energies (40 atoms, 6 k-points, bands at 14 k-points): 56 s on 16 vCPUs (AMD EPYC).", "Together these used 96 vCPU-minutes and 6 s of an H100."]}}